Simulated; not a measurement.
{"film": "amorphous In–Zn oxide (In:Zn = 2:1)", "defect": "two added H, from a split H₂", "method": "Plane-wave PAW DFT in VASP 6.6.1, with the potentials In_d, Ga_d_GW, Zn, O and H, at 450 eV, in a periodic amorphous cell of about 72 metal atoms, made self-consistent at the one k-point (¼, ¼, ¼). Each run begins with a rough one in PBEsol, which in a charged cell gives a BRMIX warning, as it starts from neutral atoms. Every run is a single point at a structure that r²SCAN relaxed in our DFT code, in a cell that a learned potential had quenched. A defect's structure is a minimum from a search about one site. It needn't be the lowest there, nor its charge the stable one. The cell has one defect for about 100 O, and a uniform background cancels any charge. Its O are matched to the perfect film's by the least movement, which also names any vacant site, and a distance from the defect is from the nearest of that site and its H. r²SCAN and LAK are meta-GGAs, and HSE06 is a screened hybrid. A shift is a core electron's binding energy, as XPS sees it, less its element's mean in the perfect cell. An initial-state shift has no hole, and is that of the depth of r²SCAN's 1s level, for the metals too. A shift with the hole comes from the cost in total energy of taking an electron from one atom's O 1s, In 3d, Ga 2p or Zn 2p shell and out of the cell, while the valence electrons relax, without spin, and the atoms and the other core electrons are held. That cost less the 1s level's depth is set against its mean over eight O, or two atoms of that metal, drawn at random from the perfect cell, and the difference is added to the initial-state shift. A defect's cell is aligned with the perfect one on the levels of the half of the atoms that lie furthest from the defect. The atoms described are any hydroxyl's O, the nearest metal to any H on metal and, where electrons are trapped, the nearby metal or pair of metals whose spheres gain most s electrons in r²SCAN. Beside an H, those must also match the metals that hold the electrons in our DFT code. If that leaves no O or no metal, the most changed one is added, which is that within 4 Å whose 1s level the defect moves most, up or down. In, Ga and Zn count as bonded to O within 2.65, 2.35 and 2.5 Å, and to H within 2.45, 2.2 and 2.25, and H to O within 1.3.", "film's_making": "The film is modelled by 8 cubic, periodic and stoichiometric cells of 168 atoms, with no surface and no hydrogen of their own. A learned potential cooled each from a melt, at 30 K/ps from 1,900 to 700 K, at no pressure. Most compositions were cooled more slowly, but those like this one then tend to crystallise. r²SCAN relaxed the cells to zero pressure, though a cube keeps a shear stress of about 1 GPa, and aged them: it put a vacancy (neutral, and +2) or a proton at each O, or a hydride beside each metal atom, relaxed, undid that and relaxed again, and kept any form that was over 0.04 eV lower with no O–O or metal–metal bond. A wider search can still find lower ones. A sputtered or ALD film isn't made so, and its structure may differ.", "known_errors": "An initial-state shift can have the wrong sign beside a defect: in our first 450 or so defects, r²SCAN's hole added 0.4 to 1.0 eV at a hydroxyl, and took 0.3 to 1.0 eV from a metal with trapped electrons, 0.2 ± 0.1 from a hydride's metal and 0.1 ± 0.2 from an O beside a vacancy. Beside a charged defect that was alone, with no free carriers, the shifts would be roughly 0.2 eV higher for each positive charge and lower for each negative one, which can be 100% of them, and that isn't added. The few drawn atoms leave the zero of the shifts with a hole unsure by about 0.04 eV, or 8% of a shift of 0.5 eV. In five defects' cells, a cutoff of 600 eV or four k-points moved r²SCAN's shifts by at most 0.01 eV, or 2% of their mean size. Between gases, such shifts were within about 5% of those of PySCF with all electrons, though each metal had only two or three gases. No larger cell was tried, and no second code has repeated a film.", "lab_check": "Against hydroxyls' measured O 1s shifts in eight crystalline hydroxides and oxyhydroxides, r²SCAN's were 14% (0.16 eV) off on average, mostly too small, which passes our bar of 25%. LAK's and HSE06's were 12% off. In amorphous InGaZnO₄, ZnGa₂O₄ and ZnAl₂O₄, seven separations of O 1s from a metal's line, less the same in that metal's own oxide, were 92% (0.23 eV) off in r²SCAN, which misses that bar, though the sources themselves scatter by 0.1 to 0.3 eV. The shifts of metal–metal bonds in GaSe and InSe had the right sign and were 33% too small, but are too few for a test. No shift at a vacancy or a hydride was checked.", "series": "XPS shifts: split H₂ molecules in amorphous In–Zn oxide (In:Zn = 2:1)", "cell": {"name": "cell 5, site 146", "atoms_with_no_defect": "In48 Zn24 O96", "side_Å": 12.98, "film's_density_g/cm³": 6.48}, "charge": "0", "hydrogen_is": "one H on metal and a hydroxyl", "atoms_within_4_Å_of_the_defect_or_described_below,_by_their_numbers_in_this_cell,_xyz_in_Å": "H 168: 0.00 0.00 0.00; H 169: -0.04 -0.56 -1.37; O 146: 0.02 0.23 0.97; Zn 51: 0.98 0.50 -2.11; Zn 63: 1.95 0.83 1.18; In 45: -0.18 -1.77 1.81; Zn 67: -1.92 -2.41 -1.28; O 79: -0.86 1.46 -2.88; O 143: 2.60 0.35 -0.64; In 42: -2.31 0.78 1.18; In 44: -2.50 0.48 -2.04; O 145: -2.67 -0.75 -0.28; O 161: 2.06 -0.64 -3.41; O 72: -2.14 2.00 -0.57; O 141: -0.88 -3.02 0.18; O 119: 1.77 -2.24 1.25; O 164: -2.66 -1.52 -2.81; O 154: 1.84 -3.12 -1.66; In 9: 2.84 -1.70 -0.46; O 112: 1.39 2.51 -1.80; O 136: -2.41 -1.21 2.31; O 114: -0.56 -2.91 -4.06; In 24: 1.52 -2.70 -3.83; Zn 54: 0.54 -4.11 -0.65; O 91: -1.61 1.93 2.74; In 29: -0.65 3.25 -1.73; Zn 60: 1.83 3.41 -0.08; O 139: -0.19 3.95 0.21; O 127: 3.05 0.08 2.58", "atoms": [{"line": "O 1s of atom 146", "is": "a hydroxyl's O", "neighbours_(and_how_many_O_each_metal_has)": "Zn at 2.03 Å (4 O), In at 2.17 Å (6 O), In at 2.40 Å (6 O); H at 1.000 Å", "from_the_defect_Å": 1.0, "in_the_perfect_film": "Zn at 1.93 Å (4 O), In at 2.05 Å (5 O), In at 2.23 Å (6 O)", "moved_from_there_Å": 0.16, "initial-state_shift_in_r²SCAN_eV": 1.1, "of_which_the_change_from_the_perfect_film_eV": 1.32, "shift_with_the_hole_eV": {"r²SCAN": 1.72, "LAK": 1.86, "HSE06": 1.72}}, {"line": "Zn 2p of atom 51", "is": "the nearest metal to an H on metal", "neighbours": "O at 2.03, 2.07, 2.19 and 2.21 Å; H at 1.65 Å; nearest metal Zn at 3.07 Å", "from_the_defect_Å": 1.65, "in_the_perfect_film": "O at 1.91, 2.01, 2.06 and 2.06 Å; nearest metal Zn at 2.93 Å", "moved_from_there_Å": 0.22, "initial-state_shift_in_r²SCAN_eV": 0.27, "of_which_the_change_from_the_perfect_film_eV": -0.01, "shift_with_the_hole_eV": {"r²SCAN": 0.06, "LAK": 0.05, "HSE06": 0.02}}], "other_atoms_within_4_Å": {"columns": "the atom (and its neighbours), its distance from the defect in Å, its initial-state shift in r²SCAN, and the change in that from the perfect film, in eV", "rows": ["Zn 63 (4 O) 2.42 0.28 0.02", "In 45 (6 O, was 5 O) 2.54 0.14 0.07", "Zn 67 (4 O) 2.64 0.16 0.00", "O 79 (In3Zn) 2.65 0.01 -0.23", "O 143 (In2Zn2) 2.70 0.39 -0.34", "In 42 (6 O) 2.71 -0.10 0.18", "In 44 (5 O) 2.75 -0.01 -0.03", "O 145 (In3Zn) 2.79 -0.43 -0.04", "O 161 (In2Zn2, was InZn2) 2.92 0.00 0.36", "O 72 (In3Zn) 2.99 -0.20 0.06", "O 141 (In2Zn2) 3.02 0.20 0.00", "O 119 (In3) 3.12 -0.13 -0.09", "O 164 (In3Zn) 3.14 0.16 -0.02", "O 154 (In3Zn) 3.18 -0.06 -0.06", "In 9 (5 O) 3.22 0.03 -0.06", "O 112 (In2Zn2) 3.39 -0.21 -0.10", "O 136 (In4) 3.55 -0.13 0.11", "O 114 (In3, was In3Zn) 3.60 -0.43 -0.09", "In 24 (6 O) 3.61 -0.29 0.09", "Zn 54 (4 O) 3.67 -0.03 -0.05", "O 91 (In3) 3.72 0.21 0.12", "In 29 (6 O) 3.74 -0.32 -0.08", "Zn 60 (5 O) 3.87 0.10 0.01", "O 139 (In3Zn) 3.96 -0.17 -0.05", "O 127 (In3Zn) 3.99 -0.27 0.00"]}, "initial-state_shifts_in_r²SCAN_of_the_cell's_95_O_other_than_a_hydroxyl's": {"mean_change_from_the_perfect_film_of_the_15_within_4_Å_eV": -0.03, "greatest_eV": {"here": 0.66, "at_the_same_sites_in_the_perfect_film": 0.73}, "number_over_+0.8_eV": {"here": 0, "at_the_same_sites_in_the_perfect_film": 0}}, "mean_seconds_for_one_hole_on_16_vCPUs,_with_the_last_two_starting_from_r²SCAN's_orbitals": {"the start in PBEsol": 200, "r²SCAN": 472, "LAK": 424, "HSE06": 2136}, "run_times": ["r²SCAN ground state, with core levels and field gradients, in VASP, 2 runs (168 to 170 atoms): 785 to 999 s each on 16 vCPUs (AMD EPYC).", "single points with a core hole in r²SCAN, then LAK, then HSE06, in VASP, 2 runs (170 atoms): 2,997 to 3,469 s each on 16 vCPUs (AMD EPYC, Intel Xeon).", "LAK ground state, with core levels and field gradients, in VASP (170 atoms): 624 s on 16 vCPUs (AMD EPYC).", "HSE06 ground state, with core levels and field gradients, in VASP (170 atoms): 2,808 s on 16 vCPUs (AMD EPYC)."]}